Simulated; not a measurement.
{"fragment": "SiH(CH3)3", "formula": "SiC3H10", "covered_by": "I*, 6 in the cell, or 5.3 a nm²", "face": "Mo(110)", "about": "Part of a network of reactions for the thermal atomic layer deposition of Mo on itself. The slab was cut from the crystal at rev-vdW-DF2's lattice (a = 3.149 Å), and is 6.7 Å thick, with its lowest 50% of atoms held. In rev-vdW-DF2's tests of this slab with Cl, CO and an adatom, a finer k-mesh than the energies' moved an energy of adsorption by up to 0.03 eV (1.5%), a wider cell (where the site was the same) by 0.02 eV (0.8%), and more held layers by 0.02 eV (0.9%), where the percentages are of those energies' mean size. ", "method": "Plane-wave PAW DFT in our DFT code. rev-vdW-DF2 made the structures and vibrations, from starts that learned potentials proposed, and r²SCAN+rVV10, optB88-vdW and RPBE are single points on those structures. optB88-vdW is close kin to rev-vdW-DF2, so their agreement shows little. RPBE has no dispersion, so it binds large fragments too weakly, to the slab and to each other. A star marks what is adsorbed. Energies are electronic, with no zero-point energy unless they say so. PET-MAD ran with D3 dispersion. The slab is Mo64, with its lowest 32 atoms held, in a cell of 1.12 nm² by 27.5 Å, with a dipole correction. Its k-mesh is 2×2 shifted for structures and 3×3 for energies, which are extrapolated from a Gaussian smearing of 0.2 eV. Each energy had a search for lower electronic states. rev-vdW-DF2's also tested for a magnet, and the other methods have spin only where it found one. In a bond or a structure the slab's atoms are marked (s) and the layer's (l), and z is from the slab's highest atom under the layer alone. Atoms count as bonded within 1.22 times the sum of their covalent radii plus 0.1 Å, and hollows of different stacking aren't told apart. Wavenumbers are with the slab held still, so by the reduced mass the stretch of a bond to one of its atoms is too low, by up to about half where that atom is much the lighter. The layer is held still too, so the stretch of a heavy atom's bond to one of its light atoms can be several times too low. The layer's copies are spectators, and whatever the equation names is added to them. Every structure has that same count, which stay whole on the slab but are arranged anew, and its energy is taken against the layer alone, as its own search arranged it, which needn't be the lowest way. What is added can squeeze the spectators into the rest of a small cell, which can cost more than on a wide face at this coverage. Only a metal atom that is added, bare or in a complex, may bond to spectators, and not if one of its ligands is their like. Any other bond to one counts as another species, and so as another step. Whether such a layer would form, or last at a process's temperature, isn't tested here.", "the_layer_alone_in_rev-vdW-DF2": {"copies_by_their_bonds": {"I to 3 Mo": 6}}, "known_errors": ["Against 9 binding energies of H, O and small molecules on Ru, Rh and Ir, derived from measurements, the mean absolute error was 0.33 eV (29% of the mean size) in rev-vdW-DF2, 0.49 (43%) in r²SCAN+rVV10, 0.33 (29%) in optB88-vdW and 0.29 (25%) in RPBE. In rev-vdW-DF2, all of them were too strong. RPBE's error is mostly that of NH₃ and two alkanes, which it binds too weakly or not at all. In rev-vdW-DF2, 7 differences between them of over 0.2 eV (0.61 on average) were 25% off, and 100% had the right sign. So rev-vdW-DF2 missed our pass mark (0.2 eV and 25%, with differences under 50% off and 85% right in sign). Trends between faces are barely tested. No measured case had a halogen, a precursor or a large ligand, or was on Mo or a compound.", "That check is of clean faces. Among spectators only two values were checked, water's binding among O on Ru and CO's barrier to burning among O on Rh (with 0.44 of a layer, against the measured 0.5), and the mean absolute error was 0.18 eV (20% of the mean size) in rev-vdW-DF2, 0.33 (37%) in r²SCAN+rVV10, 0.18 (21%) in optB88-vdW and 0.27 (30%) in RPBE. These are too few for a pass.", "A lower arrangement may exist. A fragment that is no step's reactant has seldom had such a start.", "Of 161 random states and tops on covered faces, a search twice as long from another seed found one lower by over 0.1 eV for 29 (18%), by 1.12 eV at most, and only a higher one for 25. It found one for 1 of the 2 that had none.", "In 14 random cases with no spin in the narrower cells, VASP's r²SCAN+rVV10 gave the saddles' heights over their two ends within 0.008 eV of this program's on average (1.0% of their mean size), and 0.04 eV at worst."], "search": "The learned potential PET-MAD relaxed 56 starts, and then 32 changes to the lowest. The starts brought the free molecule down onto the layer or into a hole in it, or took its poses from the clean face, so a lower form may lie behind a barrier. Another learned potential relaxed the lowest again. DFT relaxed 5 of the proposed structures.", "reaction": "SiH(CH3)3(g) → SiH(CH3)3*", "its_energy_eV": {"covered": {"rev-vdW-DF2": -0.32, "r²SCAN+rVV10": -0.36, "optB88-vdW": -0.44, "RPBE": 0.19, "range": "0.63 eV, 192% of their mean size (0.12 eV without RPBE)", "signs": "differ, but only by RPBE's"}, "clean": {"rev-vdW-DF2": -0.42, "r²SCAN+rVV10": -0.55, "optB88-vdW": -0.48, "RPBE": 0.44}}, "rise_from_the_clean_face_eV": {"rev-vdW-DF2": 0.1, "r²SCAN+rVV10": 0.19, "optB88-vdW": 0.04, "RPBE": -0.24, "range": "0.43 eV, 302% of their mean size (0.15 eV without RPBE)", "signs": "differ, but only by RPBE's"}, "in_rev-vdW-DF2": {"bonded": "it lies clear of the slab", "bonded_on_the_clean_face": "no bond to the slab", "bonds_to_the_slab_Å": "none, and the nearest contact is 4.28 Å", "own_bonds_Å": {"C1–Si5": 1.88, "Si5–H6": 1.5, "Si5–C7": 1.88, "Si5–C11": 1.88}, "bader_charge_e": -0.03, "bader_charges_e": {"C1": -0.71, "Si5": 2.75, "C7": -0.7, "C11": -0.7}, "work_function_eV": {"the_layer_alone": 4.17, "with_it": 4.31}, "wavenumbers_cm-1": "22 31 46 59 67 74 177 192 198 205 208 234 600 602 604 663 691 693 825 826 846 885 887 1234 1236 1244 1401 1404 1405 1412 1413 1421 2117 2931 2933 2937 3004 3004 3007 3008 3009 3013", "to_the_nearest_spectators_Å": ["H12–I(l) 3.29", "H8–I(l) 3.30", "H2–I(l) 3.35"], "structure_Å": "C1 0.00 0.00 5.16; H2 -0.15 0.04 4.07; H3 0.03 1.04 5.53; H4 0.99 -0.45 5.35; Si5 -1.36 -0.99 6.01; H6 -1.07 -1.03 7.48; C7 -1.40 -2.75 5.36; H8 -1.59 -2.77 4.27; H9 -2.20 -3.34 5.84; H10 -0.45 -3.27 5.54; C11 -3.03 -0.17 5.75; H12 -3.30 -0.15 4.68; H13 -3.04 0.87 6.11; H14 -3.83 -0.71 6.28; I(l) -2.25 1.80 2.25; I(l) -4.15 -2.27 2.25; I(l) 1.08 -2.50 2.26"}, "doubts": ["Some of these results are doubtful; see the notes after them."], "notes_on_the_results": {"doubts": ["In rev-vdW-DF2 2 of 5 starts of SiH(CH3)3* on the clean face didn't stay as they were. The lowest of those became Si(CH3)3* + H*, 1.54 eV below the given state, which may be short-lived.", "On PET-MAD 35 of 112 starts of SiH(CH3)3* on the clean face broke up, so it may split as it lands. Its state is only the lowest that stayed whole."]}, "run_times": ["a search for a fragment's layers with the learned potential PET-MAD (74 atoms): 528 s on 16 vCPUs (AMD EPYC).", "anneals by molecular dynamics, and relaxations with a learned potential, and not DFT (70 atoms): 91 s on one shared H100.", "relaxations with a learned potential, and not DFT, 2 runs (70 to 84 atoms): 1 to 2 s each on one shared H100.", "rev-vdW-DF2 relaxation of a slab in our DFT code, 9 runs (70 to 84 atoms): 46 to 431 s each on 16 vCPUs (AMD EPYC, Intel Xeon).", "rev-vdW-DF2 single point on a slab in our DFT code, with a search for lower electronic states, 4 runs (70 to 84 atoms): 26 to 381 s each on 16 vCPUs (AMD EPYC, Intel Xeon).", "a search for a fragment's poses with the learned potential PET-MAD (78 atoms): 502 s on 16 vCPUs (Intel Xeon).", "a search for a fragment's poses among spectators with the learned potential PET-MAD (84 atoms): 265 s on 16 vCPUs (AMD EPYC).", "r²SCAN+rVV10 single point on a slab in our DFT code, with a search for lower electronic states, 2 runs (70 to 84 atoms): 189 to 209 s each on 16 vCPUs (AMD EPYC).", "optB88-vdW single point on a slab in our DFT code, with a search for lower electronic states, 2 runs (70 to 84 atoms): 52 to 75 s each on 16 vCPUs (AMD EPYC).", "RPBE single point on a slab in our DFT code, with a search for lower electronic states, 2 runs (70 to 84 atoms): 90 to 98 s each on 16 vCPUs (Intel Xeon).", "rev-vdW-DF2 force constants of an adsorbate by finite differences in our DFT code, 3 runs (84 atoms): 465 to 783 s each on 16 vCPUs (AMD EPYC)."]}